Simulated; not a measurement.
{"formula": "MgFe3(P2O7)2", "space_group": "P2_1/c", "property": "Bader charges", "method": {"name": "r²SCAN+U (U = 2.5 eV on Fe), with Bader's analysis of the density", "program": "our DFT code", "known_error": "In our tests on over 100 crystals, our DFT code's and VASP's mean charges of an element differed by 0.01 e in the median, and by about 0.3 e at most, in perchlorates, where our DFT code's match a calculation with all the electrons."}, "notes": ["Sites are numbered by element in the order of the structure's list, and are given only where an element's atoms differ by 0.05 e or more.", "A Bader charge is not an oxidation state: in a salt it's usually smaller, and in an alloy it also counts how the atoms share the space.", "Our own script averages the atoms' charges, and gives any maximum of the density on a bond between two like atoms of a non-metal or metalloid to those atoms.", "The remaining notes are on the crystal's structure and ground state.", "In our tests on oxides, the gap in r²SCAN with a U missed measured ones by 0.5 eV on average, and was about as often too wide as too narrow.", "r²SCAN+U can choose the wrong magnetic order, or give one to a crystal that really has none."], "caution": "The crystal's structure or ground state is in some doubt; see the notes after the results.", "structure": {"cell": {"a": 7.231, "b": 7.416, "c": 9.657, "beta": 112.4}, "sites": [["Mg", "2a", 0, 0, 0], ["Fe", "2b", 0.5, 0, 0], ["Fe", "4e", 0.3147, 0.1323, 0.4826], ["P", "4e", 0.0775, 0.0888, 0.7009], ["P", "4e", 0.3592, 0.7018, 0.1867], ["O", "4e", 0.1269, 0.237, 0.6124], ["O", "4e", 0.1397, 0.5502, 0.8376], ["O", "4e", 0.1551, 0.599, 0.16], ["O", "4e", 0.1861, 0.1101, 0.8728], ["O", "4e", 0.295, 0.6201, 0.6053], ["O", "4e", 0.4659, 0.709, 0.358], ["O", "4e", 0.4743, 0.5861, 0.1179]], "relaxed_in": "r²SCAN+U (U = 2.5 eV on Fe)", "starting_structure": "a calculated one from the Materials Project"}, "values": {"mean_charges_e": {"Mg": 1.81, "Fe": 1.54, "P": 3.88, "O": -1.57}, "charges_of_unlike_sites_e": {"O1": -1.58, "O2": -1.54, "O3": -1.63, "O4": -1.58, "O5": -1.57, "O6": -1.53, "O7": -1.54}, "mean_basin_volumes_Å3": {"Mg": 5.6, "Fe": 9.7, "P": 2.8, "O": 13.8}}, "ground_state": {"method": "r²SCAN+U", "program": "our DFT code", "energy_above_hull_meV_per_atom": 48, "magnetic_order": "ferrimagnetic", "kind_of_order_is_decided_in_this_method": false}, "notes_on_the_results": {"notes": ["The remaining notes are on the crystal's structure and ground state.", "The magnetic order is undecided, since the lowest states are too close to rank with confidence."]}, "run_times": {"this_property": ["Our DFT code, r²SCAN+U single point with Bader charges (44 atoms, 100 k-points, spin-polarised): 2.7 min on 16 vCPUs (AMD EPYC)."]}}